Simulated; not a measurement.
{"film": "amorphous InGaZnO₄ (cooled at 3 K/ps)", "defect": "one added F", "method": "Plane-wave PAW DFT in our DFT code, at the one k-point (¼, ¼, ¼) and at the film's own fixed lattice. r²SCAN found the structures, with the middle of a smooth cutoff at 330 eV in the searches and then at 540 eV. HSE06, DD-PBE0 and HISS are single points at those structures, at 510 eV. DD-PBE0 has 1/ε∞ = 0.275 of exact exchange, by the film's calculated ε∞, and HISS is a double range-separated hybrid. An even number of electrons was relaxed without spin, and then tested for a lower magnetic state in r²SCAN, but not in the hybrids. \"HSE06, relaxed\" is no single point, but has each structure converged again in HSE06. At each charge DFT relaxed starting structures about the site. Where a first round of those gave a form of the wanted sort, with an even number of electrons, a learned potential proposed more. The lowest form of that sort was taken, which needn't be the lowest in the cell. Where hops were searched, it then settled, step by step, into any lower minimum that it reaches with its charge kept, either over less than 0.2 eV or, if that minimum is no hop away, by a way no higher than its lowest hop. The film wasn't annealed about it. Only the ion F⁻ was searched, between the film's atoms or in the place of an O that it pushes out. The first starts lay within about 3.5 Å of the chosen O, and were followed wherever they relaxed to. A formation energy has the Fermi level at the same method's conduction edge, counts F from ½F₂ at rest, and has Kumagai and Oba's correction for a charge's images. A site that has no such form, as one that traps nothing, has no value. Two sites that lead to one form count once. Each quantity is over the sites that have it in all the methods shown, if there are at least four, and a method that lacks over a fifth of its sites isn't shown. Any groups are by the metals about the defect's anion, or for a level or a filling about the O that was taken out.", "film's_making": "The film is modelled by 8 cubic, periodic and stoichiometric cells of 168 atoms, with no surface and no hydrogen of their own. A learned potential cooled each from a melt, at 3 K/ps from 1,900 to 700 K, at no pressure. r²SCAN relaxed the cells to zero pressure, though a cube keeps a shear stress of about 1 GPa, and aged them: it put a vacancy (neutral, and +2) or a proton at each O, or a hydride beside each metal atom, relaxed, undid that and relaxed again, and kept any form that was over 0.04 eV lower with no O–O or metal–metal bond. A wider search can still find lower ones. A sputtered or ALD film isn't made so, and its structure may differ.", "known_errors": {"levels": "At 30 sites of ten such defects in three compositions, r²SCAN's search was repeated with up to twice the starts and other random shakes. Of their 55 forms, 51 kept their energy within 0.05 eV. The other four differed by 0.3 to 0.5 eV (20 to 35% of r²SCAN's mean gap), two each way, so a search can miss a lower form. In cells four times as large, relaxed again in r²SCAN at the lower cutoff and with no new search, 55 formation energies moved by 0.13 eV, and 39 levels by 0.12 (root mean squares; both about 9% of that gap). Those of charged added O, of two holes and of two trapped electrons moved by up to 0.5. At the same structures, 16 r²SCAN levels differed in VASP by 0.04 eV, and 47 formation energies by 0.08 (root mean squares; 3 and 6% of that gap)."}, "lab_check": {"levels": "No energy or level of this defect in an amorphous film was compared with a measurement, so those and their trends with composition are unchecked. In crystals, the enthalpies of making ZnF₂ and GaF₃ from their metals' oxides and F₂, with O₂ given off, were compared with measured ones, at 298 K and with r²SCAN's harmonic modes. HSE06's were 2.5% off (0.05 eV for each F; a root mean square), within our bar of 0.2 eV, r²SCAN's and DD-PBE0's 3%, and HISS's 6%. HSE06's gap of amorphous InGaZnO₄ is 21% under measured ones, and DD-PBE0's and HISS's are 8 to 9% over."}, "density_g/cm³": 5.88, "sites": "16 in 8 cells, each an O that was chosen at random, apart from its cell's others", "of_which_are_in_a_lower_form_of_their_cell,_to_which_the_defect_led,_and_needn't_be_typical": 2, "of_which_had_their_hops_searched,_and_so_could_settle_lower": 16, "mean_gap_eV": {"r²SCAN": 1.47, "HSE06": 2.59, "DD-PBE0": 3.53, "HISS": 3.51, "HSE06, relaxed": 2.65}, "the formation energy at charge −1, in eV": {"sites": 16, "mean": {"r²SCAN": -3.09, "HSE06": -3.04, "DD-PBE0": -3.49, "HISS": -3.68, "HSE06, relaxed": -3.07}, "standard_deviation": {"r²SCAN": 0.21, "HSE06": 0.21, "DD-PBE0": 0.22, "HISS": 0.25, "HSE06, relaxed": 0.21}, "least": {"r²SCAN": -3.55, "HSE06": -3.52, "DD-PBE0": -3.95, "HISS": -4.13, "HSE06, relaxed": -3.55}, "most": {"r²SCAN": -2.72, "HSE06": -2.62, "DD-PBE0": -3.05, "HISS": -3.19, "HSE06, relaxed": -2.64}}}